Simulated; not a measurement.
{"formula": "LaSc3Ag2", "space_group": "P4/mmm", "property": "relaxed structure and formation energy", "method": {"name": "r²SCAN", "program": "dft", "known_error": "On alloys and other crystals with few anions or none in our tests, it missed measured formation enthalpies by 0.05 eV per atom and volumes by 1.5% on average. Its competing phases and elements may have used any of our builds. Put on one zero, their energies agreed within 0.13 meV per atom in nine of ten, but about one magnetic run in fifty ended in another state."}, "notes": ["A learned potential took the relaxation's first steps, and DFT finished it. No distortion of lower symmetry was looked for, except any that an order of spins or orbitals brings, so the crystal may be unstable against one.", "The hull is built from a list of measured and predicted phases of these elements, in the same method. Most of those were relaxed by a learned potential and then loosely by DFT, which in a few left the potential's cell as it was.", "In our tests the cohesive energies of 22 transition metals missed by 0.4 eV per atom on average, and a compound carries its elements' errors in proportion.", "The states at the Fermi level are averaged over about 0.1 eV.", "A label such as Sc1 counts that element's sites, in the structure's order.", "The formation energy is relative to double hcp La, hcp Sc (ferromagnetic in r²SCAN, unlike the real metal; the moments lower that metal by about 40 meV per Sc atom) and fcc Ag.", "Our list of phases has no other structure of this formula, so none was compared."], "caution": "Some of these results are doubtful; see the notes after them.", "values": {"formation_energy_eV_per_atom": -0.145, "energy_above_hull_meV_per_atom": 47, "cohesive_energy_eV_per_atom": 3.77, "band_gap_eV": 0.0, "states_at_fermi_level_per_eV_per_atom": 0.76, "unenhanced_sommerfeld_coefficient_mJ_per_K2_per_mol_of_atoms": 1.8, "density_g_per_cm3": 5.78, "volume_Å3_per_atom": 23.46, "magnetic_order": "antiferromagnetic", "kind_of_order_is_decided_in_this_method": true, "net_moment_μB_per_formula_unit": 0.0, "dimensions_of_bonding": 3, "is_polar": false, "nearest_neighbours_Å": {"Sc–Ag": 2.95, "La–La": 3.45}, "neighbours": {"La": "4 La at 3.45 Å and 8 Sc at 3.52 Å [cuboctahedron]", "Sc1": "8 Ag at 2.98 Å and 6 Sc (2 at 3.38 and 4 at 3.45 Å)", "Sc2": "4 Ag at 2.95 Å, 5 Sc (1 at 3.38 and 4 at 3.45 Å) and 4 La at 3.52 Å", "Ag": "8 Sc (4 at 2.95 and 4 at 2.98 Å) and 5 Ag (1 at 3.42 and 4 at 3.45 Å)"}, "lowest_mixture_of_other_formulas": [{"formula": "Sc2Ag", "space_group": "Fd-3m", "share_of_atoms": 0.75, "formation_energy_eV_per_atom": -0.195, "structure_is_from": "Alexandria"}, {"formula": "La2Ag", "space_group": "Pnma", "share_of_atoms": 0.25, "formation_energy_eV_per_atom": -0.181, "structure_is_by_analogy": true}], "energy_above_that_mixture_meV_per_atom": 47}, "structure": {"cell": {"a": 3.447, "c": 11.843}, "sites": [["La", "1a", 0, 0, 0], ["Sc", "1d", 0.5, 0.5, 0.5], ["Sc", "2h", 0.5, 0.5, 0.2149], ["Ag", "2g", 0, 0, 0.3556]], "relaxed_in": "r²SCAN", "before_relaxation": {"source": "a calculated one from the Alexandria database", "space_group": "P4/mmm", "cell": {"a": 3.448, "c": 11.894}, "sites": [["La", "1a", 0, 0, 0], ["Sc", "1d", 0.5, 0.5, 0.5], ["Sc", "2h", 0.5, 0.5, 0.2141], ["Ag", "2g", 0, 0, 0.354]]}}, "notes_on_the_results": {"notes": ["Only some starts reach its moments, and DFT often gives such a metal moments that the real one lacks, so this one's may not be real."]}, "run_times": {"relaxation_and_ground_state": ["The learned potential PET-MAD, first guess at the structure, which DFT may not use (6 atoms): 10 s on 4 vCPUs (AMD EPYC).", "r²SCAN single point, 25 runs: from 8 s (6 atoms, 200 k-points, light settings) to 91 s (12 atoms, 128 k-points, spin-polarised, light settings) on 4 vCPUs (AMD EPYC), summing to 12 min.", "r²SCAN relaxation, 2 runs (6 atoms, 256 k-points): 17 s (4 steps) and 21 s (5 steps) on 4 vCPUs (AMD EPYC).", "r²SCAN relaxation (6 atoms, 256 k-points, spin-polarised, 4 steps): 24 s on 16 vCPUs (AMD EPYC).", "r²SCAN single point with band energies (6 atoms, 588 k-points, bands at 170 k-points, spin-polarised): 22 s on 16 vCPUs (AMD EPYC).", "Together these used 63 vCPU-minutes."]}}